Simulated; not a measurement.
{"formula": "Na6SbO5I", "space_group": "F-43m", "property": "spin–orbit splittings at the band edges", "method": {"name": "r²SCAN with spin–orbit coupling", "program": "dft", "known_error": "In our tests on 11 semiconductors with no atom heavier than tellurium, r²SCAN's split-off energies were typically 5% under the measured ones (in Carrier and Wei, arXiv:cond-mat/0403409), while its gaps are usually too narrow, and its spin splittings have had only one test against measurement (Sakano et al., arXiv:1205.3005)."}, "notes": ["The bands, and so the gap, were made self-consistent with spin–orbit coupling, with no atom moved.", "The remaining notes are on the crystal's structure and ground state.", "The gap in r²SCAN is typically 20 to 30% too narrow, by our tests."], "values": {"r²SCAN_gap_without_the_coupling_eV": 1.97, "r²SCAN_gap_with_the_coupling_eV": 1.96, "valence_top_at": "W", "conduction_bottom_at": "Γ", "valence_spin_splitting_meV": 23, "conduction_spin_splitting_meV": 0, "conduction_spin_splitting_coefficient_α_eV_Å": "under 0.05"}, "structure": {"cell": {"a": 9.813}, "sites": [["Na", "24f", 0.2351, 0, 0], ["Sb", "4c", 0.25, 0.25, 0.25], ["O", "4a", 0, 0, 0], ["O", "16e", 0.3608, 0.3608, 0.3608], ["I", "4d", 0.75, 0.75, 0.75]], "relaxed_in": "r²SCAN", "starting_structure": "a calculated one, made by putting other elements into a structure from the Materials Project or the Crystallography Open Database and relaxing it with the learned potential PET-OMat"}, "ground_state": {"method": "r²SCAN", "program": "dft", "energy_above_hull_meV_per_atom": 58, "magnetic_order": "none"}, "notes_on_the_results": {"notes": ["Without the coupling, the valence edge at W has three levels within 71 meV. With it, the second pair of levels there lies 50 meV lower than the first, and the third 78 meV lower. The closest fit to one threefold level has a split-off energy of 20 meV. That doesn't count as a value, since unrelated levels can fit so small an energy by chance.", "Without the coupling, the conduction edge isn't a threefold level that lies clear of the other bands, so it gets no split-off energy.", "Spins at the valence edge: the band's two branches lie 23 meV apart. The edge is a valley away from the k-points at which time reversal makes them meet, so it has no linear coefficient.", "Spins at the conduction edge: the band's two branches lie within 1 meV of each other. Near Γ they have no splitting that is linear in k, or one with a coefficient under 0.05 eV Å."]}, "run_times": {"this_property": ["r²SCAN+SOC single point with band energies (13 atoms, 4×4×4 k-mesh, with a search for the band edges over many further k-points): 30 s on 16 vCPUs (Intel Xeon)."]}}